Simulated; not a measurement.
{"formula": "Ag2PdF6", "space_group": "P4_2/mnm", "property": "lattice thermal conductivity", "of": {"temperature_K": 300}, "method": {"name": "harmonic phonons by finite displacements in r²SCAN", "program": "Our DFT code for the forces and phonopy 4.13 for the interpolation, with our own scripts for the force constants and sums", "known_error": "In our tests of r²SCAN, 11 of 136 crystals with a measured structure had an imaginary mode, and in 7 crystals whose lowest mode was at 20i to 73i cm⁻¹, VASP's lay within 9 cm⁻¹ of it."}, "notes": ["The remaining notes are on the crystal's structure and ground state.", "r²SCAN puts Cu's and Ag's filled d levels too high, so such a compound's gap is typically 1 to 2 eV too narrow, and can close."], "caution": "Some of these results are doubtful; see the notes after them.", "values": {"conductivity_W_per_m_K": null}, "structure": {"cell": {"a": 5.101, "c": 10.359}, "sites": [["Ag", "4e", 0, 0, 0.3374], ["Pd", "2a", 0, 0, 0], ["F", "4f", 0.2701, 0.2701, 0], ["F", "8j", 0.3173, 0.3173, 0.3606]], "relaxed_in": "r²SCAN", "starting_structure": "a calculated one from the Open Quantum Materials Database"}, "ground_state": {"method": "r²SCAN", "program": "our DFT code", "energy_above_hull_meV_per_atom": 0, "magnetic_order": "none"}, "notes_on_the_results": {"notes": ["No conductivity was calculated, since the Boltzmann equation needs every phonon to be real.", "There are imaginary modes at 2 of the 6 wavevectors that were calculated. The lowest calculated mode is 15i cm⁻¹ at M. It has 65% of its kinetic energy on Ag and 35% on F, and moves the atoms mostly perpendicular to c. F moves furthest. So the crystal would probably distort at 0 K, unless zero-point motion prevents it. Heat can make such a structure stable, which harmonic phonons can't show."]}, "run_times": {"this_property": ["Our DFT code, r²SCAN single point (18 atoms, 128 k-points): 26 s on 4 vCPUs (Intel Xeon).", "Our DFT code, r²SCAN single point, 41 runs: from 16 s (18 atoms, 128 k-points) to 71 s (36 atoms, 64 k-points) on 16 vCPUs, summing to 24 min.", "Our DFT code, r²SCAN DFPT permittivity and Born charges with their ground state (18 atoms, 100 k-points, further k-points of its own for the field's response): 27 s on 16 vCPUs (AMD EPYC).", "phonopy, phonon spectrum and thermal properties from given force constants (18 atoms): 4 s on 4 vCPUs (AMD EPYC).", "phonopy, phonon density of states from given force constants (18 atoms): 3 s on 4 vCPUs (AMD EPYC).", "Together these used 6.6 vCPU-hours."]}}